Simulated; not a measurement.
{"formula": "Rb2NaCdF6", "space_group": "Fm-3m", "property": "band gap", "method": {"name": "HSE06, without phonons or spin–orbit coupling", "program": "dft", "known_error": "We have no test on such magnets, and in our tests on 44 magnetic insulators of 3d metals HSE06 missed the measured gap by 0.7 eV on average."}, "notes": ["The least direct gap is taken within one spin.", "The remaining notes are on the crystal's structure and ground state.", "Without a U, r²SCAN can turn an insulating oxide or halide with moments into a metal.", "r²SCAN can give a metal moments that are too large, or that the real one lacks, and can choose the wrong order."], "structure": {"cell": {"a": 8.699}, "sites": [["Rb", "8c", 0.25, 0.25, 0.25], ["Na", "4a", 0, 0, 0], ["Cd", "4b", 0.5, 0.5, 0.5], ["F", "24e", 0.2558, 0, 0]], "relaxed_in": "r²SCAN", "starting_structure": "a calculated one from the Open Quantum Materials Database"}, "values": {"band_gap_eV": 0.2, "gap_type": "indirect", "valence_top_at": "Γ", "conduction_bottom_at": "W", "least_direct_gap_eV": 0.29, "least_direct_gap_at": "W", "sizes_of_the_largest_moments_within_atomic_spheres_μB": {"Cd": 0.23, "F": 0.2}}, "ground_state": {"method": "r²SCAN", "program": "dft", "energy_above_hull_meV_per_atom": 2, "band_gap_eV": 0.0, "magnetic_order": "ferromagnetic"}, "notes_on_the_results": {"notes": ["Both edges belong to the minority spin.", "The remaining notes are on the crystal's structure and ground state.", "The crystal's relaxation began in space group P-1 with 10 atoms in the primitive cell, and ended within 0.03 Å of the higher symmetry of space group Fm-3m."]}, "run_times": {"this_property": ["HSE06 single point with band energies, 4 runs (10 atoms, 108 k-points, spin-polarised): from 2.5 min (bands at 27 k-points) to 9.7 min (bands at 26 k-points) on 16 vCPUs (Intel Xeon), summing to 19 min."]}}